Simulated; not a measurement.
{"material": "amorphous Sb₂₈Si₂₇Se₃₅Te₁₀", "nominal_atomic_percent": {"Sb": 28.0, "Se": 35.0, "Si": 27.0, "Te": 10.0}, "how_its_cells_were_made": "A learned potential (a NEP) cooled 6 melts of about 100 atoms (starting temperature 1200 K) at 0.7 K/ps, under 0.3 GPa, and another, PET-MAD, annealed them. VASP, in r²SCAN+rVV10 without spin, then relaxed each glass's atoms and volume at 0 K. The melts were cooled under a load, which was chosen to bring six trial glasses near their measured densities. So fast a quench leaves more disorder than a real glass has, and the composition may really crystallise or unmix.", "cell": "Number 5 of 6. One cell's values scatter about the glass's.", "atoms_in_the_cell": {"Sb": 28, "Se": 35, "Si": 27, "Te": 10}, "structure": {"method": "A learned potential's quench, last relaxed in r²SCAN+rVV10 by our DFT code.", "cubic_cell_side_angstrom": 14.555, "positions_angstrom": {"Sb": [[13.67, 9.92, 3.09], [3.46, 11.76, 10.19], [4.35, 8.48, 5.92], [11.21, 12.42, 10.7], [7.5, 1.34, 12.85], [5.71, 2.83, 3.96], [4.83, 11.53, 12.75], [13.15, 13.63, 2.44], [13.83, 9.02, 6.93], [14.17, 11.04, 14.1], [12.85, 13.05, 6.21], [0.72, 7.65, 3.87], [9.28, 7.87, 2.43], [10.55, 7.32, 4.98], [5.97, 8.91, 12.07], [11.78, 9.91, 5.22], [6.67, 4.08, 12.75], [10.64, 13.27, 8.04], [11.99, 8.05, 1.3], [3.19, 9.12, 3.3], [0.58, 6.87, 1.1], [6.36, 0.89, 6.02], [12.2, 8.53, 9.34], [0.11, 11.63, 7.88], [9.17, 0.5, 5.44], [5.75, 0.24, 0.42], [3.7, 12.91, 2.36], [12.01, 9.36, 13.29]], "Se": [[4.84, 5.59, 9.84], [7.0, 3.17, 7.91], [3.02, 2.62, 8.06], [8.59, 12.75, 12.92], [2.37, 8.02, 7.67], [7.87, 4.32, 4.35], [9.76, 11.94, 3.52], [3.36, 6.26, 13.04], [1.23, 5.35, 9.99], [10.65, 2.47, 2.13], [1.48, 3.93, 4.65], [7.54, 6.57, 7.44], [3.99, 11.08, 6.41], [6.18, 13.33, 4.33], [6.21, 0.29, 10.85], [3.35, 3.62, 0.76], [13.21, 1.68, 9.69], [11.57, 4.92, 10.69], [3.16, 2.65, 11.64], [14.28, 0.72, 6.39], [2.14, 0.41, 2.94], [13.73, 5.51, 7.27], [7.16, 12.67, 7.7], [1.37, 13.13, 11.09], [13.98, 3.09, 1.75], [10.47, 4.43, 7.07], [2.22, 12.7, 0.21], [10.01, 9.46, 8.2], [11.41, 13.4, 0.48], [9.73, 1.87, 10.13], [7.25, 9.76, 5.12], [11.51, 2.0, 13.27], [14.51, 4.18, 12.92], [4.53, 5.3, 5.93], [0.54, 0.79, 13.71]], "Si": [[13.17, 10.93, 9.92], [6.13, 11.66, 5.9], [9.51, 13.44, 1.79], [12.88, 2.15, 5.27], [6.73, 12.7, 11.51], [13.82, 4.32, 5.32], [3.03, 5.93, 0.75], [13.61, 2.48, 14.09], [11.26, 1.13, 8.56], [10.85, 2.22, 6.5], [9.11, 0.96, 2.86], [1.39, 5.97, 7.78], [11.65, 2.67, 11.06], [8.31, 10.23, 3.08], [2.56, 4.35, 6.61], [3.08, 4.05, 9.87], [12.63, 5.51, 12.63], [12.63, 1.65, 2.94], [4.1, 4.1, 13.21], [0.83, 14.28, 1.16], [9.42, 10.53, 10.1], [0.31, 11.14, 11.54], [7.08, 1.84, 1.99], [7.61, 12.93, 0.45], [5.81, 5.15, 7.85], [8.27, 4.56, 6.57], [7.28, 11.37, 9.61]], "Te": [[5.72, 9.4, 9.32], [12.4, 5.63, 3.6], [6.59, 10.74, 1.25], [10.91, 5.67, 14.38], [1.74, 9.27, 0.22], [4.79, 7.06, 2.19], [13.93, 7.62, 12.22], [7.59, 4.08, 0.83], [2.03, 9.43, 10.81], [8.81, 8.99, 12.07]]}}, "density": {"method": "The volume that VASP's r²SCAN+rVV10 gave after the learned potential's quench.", "known_error": "It was about 4% under the measured density in 32 chalcogenide glasses and films.", "g_per_cm3": 4.42}, "thermal_conductivity": {"method": "Calculated by the harmonic theory of Allen and Feldman, in r²SCAN+rVV10 without spin, by our plane-wave PAW DFT code. That relaxed the cell's atoms again at its volume, to 0.003 eV/Å, and found its force constants by perturbation theory, at 300 eV and Γ. They were interpolated to 4×4×4 wavevectors. The long-ranged forces of the Born charges are left out in this cell, where the filled and empty levels at that k-point, which may be a defect's, lie within 0.5 eV, and the levels there are smeared by 0.05 eV. A mode's diffusivity sums its couplings to the others by the heat flux, and we gave that sum's delta function a Gaussian's standard deviation of 0.44 meV, which is four spacings of the lower half of the modes. The modes have Bose–Einstein statistics, and the structure is frozen at every temperature. Anharmonicity, the long free paths of sound waves, any electrons' heat and a film's interfaces are left out.", "known_error": "It usually reads low, and it failed its check on changes. For about 35 chalcogenide glasses and films at room temperature, it gave a median of about 0.75 of the measured value, and 0.6 to 1.15 for eight in ten. Most bulk selenides read about 0.7, as did Ge₂Sb₂Te₅, the best-measured film, while one laboratory's films and two Te-rich glasses mostly read high. It followed the changes among bulk Ge–Ga–Se glasses, but among like tellurides it did worse than assuming none. Other temperatures are unchecked, and many such glasses soften or crystallise below 600 K.", "at_300_k_w_per_m_k": 0.138, "along_x_y_and_z_at_300_k_w_per_m_k": [0.137, 0.115, 0.162], "by_temperature_w_per_m_k": {"100 K": 0.123, "150 K": 0.131, "200 K": 0.134, "250 K": 0.137, "300 K": 0.138, "400 K": 0.14, "500 K": 0.14, "600 K": 0.141}}, "run_times": ["r²SCAN+rVV10 relaxation, perturbation theory and Allen–Feldman sums in our DFT code (100 atoms): 1,018 s on 16 vCPUs (AMD EPYC)."]}